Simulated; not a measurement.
{"material": "HfO2 with Ga on 12.5% of the cation sites and Nb on 12.5% of the cation sites, stress-free", "series": ["Fluorite oxides with 4 Ga on cation sites and 4 Nb on cation sites, in a cell of 32 formula units, stress-free: the host changes", "HfO2 with 4 X on cation sites and 4 Nb on cation sites, in a cell of 32 formula units, stress-free: the element X changes", "HfO2 with n Ga on cation sites and n Nb on cation sites, in a cell of 32 formula units, stress-free: the number n changes"], "method": "Plane-wave PAW DFT in our DFT code, with static nuclei, in a neutral periodic cell of 32 formula units, Hf24Ga4Nb4O64. Structures were searched with the learned potential PET-MAD, which also proposed the steps, and relaxed on r²SCAN+rVV10's forces at the k-point (¼, ¼, ¼). Values in r²SCAN, PBEsol and LDA are each relaxed again in that functional, on its own lattice, and HSE06's are single points on the r²SCAN+rVV10 structures. Energies, gaps and charges are taken on four k-points that include Γ, after a search for lower electronic states, which also tries spin in the main method, and in the others if the gap is narrow. A gap is between the last filled and the first empty level there, a defect's included. The smooth cutoff is centred at 570 eV, or 510 eV in HSE06. The cell's edges are free and its angles held. The polar phase's long axis is a, its polar and spacer layers alternate along b, and its polar axis is c. Space groups are those of the pure oxides. The starting state was tested for a plateau by relaxing its atoms further, towards 0.001 eV/Å, and then its cell if they moved, and any fall of over 0.5 meV per formula unit was kept. The reversed states and any minimum on a route weren't tested so. The cations are in one fixed quasi-random arrangement. Coordinations are Hoppe's effective ones, with their weighted bond lengths. The dopants' and vacancies' sites aren't searched again in the reversed state, so it can differ in energy. Uniform reversal is a climbing elastic band on which the rows of anions along c are held in step, as is the ions' net shift along a and b. The atoms are otherwise free. A barrier is its top over the starting state. That top wasn't tested for a second unstable direction, so a lower way may lie beside it. The polarisation is half the charge that a reversal moves along c, by Berry phases. Those phases, and the images' and the reversed state's energies, are at (¼, ¼, ¼). The steepest slope is the field along c at which the band's own path would run downhill throughout. Nothing is relaxed in a field, so it only estimates the intrinsic coercive field. Real films switch by nuclei and moving walls, at lower fields. The free path holds no atoms, and its barrier depends on the cell's size. It was searched with PET-MAD, on which its way between the saddles rests. The other methods have only the saddle that is highest in the main one.", "known_errors": ["The checks against measurements give mean differences, for r²SCAN+rVV10 unless another method is named. Our marks were set beforehand. A value's is in brackets, and changes between compositions or stresses have to be within 50% of their size, with 80% going the right way.", "The polarisation by the tetragonal route, against spontaneous ones inferred from Y-doped HfO2 films: 12% off on 3 values (mark 20%). This met our marks.", "That polarisation, against √3 times the remanent one of (111) HfO2 films with Ce, Y or Zr: 2.1 times as large on 5 values (mark 20%); the changes are 46% off; 2 of 2 go the right way. This missed our marks. A remanent value counts only the part of a film that is polar and switches.", "The steepest slope of a uniform reversal's energy against its polarisation, on the route where it's least, against the coercive fields along c of (111) HfO2 films with Ce, Y or Zr: 7.7 times as large on 5 values (mark 50%). This missed our marks. Films switch by nuclei and moving walls.", "Barriers have no measured values. Other dopants weren't checked, nor the effects of vacancies or strain.", "VASP's r²SCAN+rVV10 differs by 4% on 22 barriers (of 74 meV per formula unit on average).", "In undoped crystals, on 24 barriers (of 106 meV per formula unit on average), the differences from the RPA are 5% for r²SCAN+rVV10, 7% for r²SCAN, 5% for PBEsol, 9% for LDA and 12% for HSE06.", "The free path is searched twice, the second time harder, and the lower sound one is kept. ", "Our DFT code warns that the Berry phases' mesh is coarse, but 2×2×4 k-points changed 15 polarisations by 0.3% at most.", "Another quasi-random arrangement of the dopants changed 48 uniform barriers by 11% on average, and 37 meV per formula unit at most."], "doubts": ["Some of these results are doubtful; see the notes after them."], "starting_state": {"r²SCAN+rVV10": {"a_b_c_A": [5.257, 4.961, 5.011], "volume_per_cation_site_A3": 32.67, "by_element": {"Ga": {"coordination": 5.4, "bond_A": 2.005, "bader_charge_e": 2.02}, "Hf": {"coordination": 6.5, "bond_A": 2.115, "bader_charge_e": 2.73}, "Nb": {"coordination": 6.2, "bond_A": 2.028, "bader_charge_e": 2.88}, "O": {"coordination": 3.2, "bond_A": 2.09, "bader_charge_e": -1.33}}, "mean_anion_shifts_from_fluorite_A": {"tetragonal_along_a": 0.396, "polar_along_c": 0.234, "antipolar_along_c": 0.268}}, "gap_eV": {"r²SCAN+rVV10": 3.4, "HSE06": 4.53}}, "uniform_reversal": {"by the tetragonal structure": {"motion": "The threefold oxygens go back through their fluorite sites, and the same layers end polar.", "barrier_meV_per_formula_unit": {"r²SCAN+rVV10": 20.0, "PBEsol": 20.2, "HSE06": 12.4}, "HSE06_along_the_band": {"about": "The r²SCAN+rVV10 top is image 3, where the start is 0. HSE06 was run on each inner image whose r²SCAN+rVV10 energy over the start is positive and exceeds 80% of HSE06's at that top, and its highest counts as its top. Its own path wasn't relaxed.", "energy_by_image_meV_per_formula_unit": {"2": 8.3, "3": 12.4, "4": 10.4}}, "polarisation_uC_per_cm2": {"r²SCAN+rVV10": 39.7, "r²SCAN": 30.5, "PBEsol": 44.2, "LDA": 49.2}, "steepest_slope_as_a_field_there_and_back_MV_per_cm": {"r²SCAN+rVV10": [5.9, 23.1], "PBEsol": [6.1, 18.1], "LDA": [9.3, 14.2]}, "reversed_state's_energy_meV_per_formula_unit": {"r²SCAN+rVV10": -6.6, "r²SCAN": -12.4, "PBEsol": -6.2, "LDA": -6.0}, "no_field": "In r²SCAN the band takes another way, or is too irregular for one.", "r²SCAN+rVV10": {"tetragonal_minimum": "a distorted one, in which only 46% of the Hf and Zr that could have eight bonds keep them", "anions'_mean_travel_against_the_cations_A": 0.417, "effective_charge_of_an_anion_over_that_travel_e": -1.94, "images": {"charge_switched_uC_per_cm2": [0.0, 9.2, 18.7, 27.7, 37.1, 39.0, 38.7, 45.2, 51.4, 55.6, 65.0, 72.3, 79.4], "energy_meV_per_formula_unit": [0.0, 6.6, 17.0, 20.1, 14.3, 4.5, -1.4, 1.4, 5.5, 6.4, 1.7, -4.0, -6.6], "largest_force_left_eV_per_A": 0.04}}, "top": {"r²SCAN+rVV10": {"a_b_c_A": [5.275, 5.002, 5.006], "volume_per_cation_site_A3": 33.02, "by_element": {"Ga": {"coordination": 4.2, "bond_A": 1.913, "bader_charge_e": 2.0}, "Hf": {"coordination": 6.0, "bond_A": 2.102, "bader_charge_e": 2.73}, "Nb": {"coordination": 5.3, "bond_A": 1.987, "bader_charge_e": 2.87}, "O": {"coordination": 2.8, "bond_A": 2.06, "bader_charge_e": -1.33}}, "mean_anion_shifts_from_fluorite_A": {"tetragonal_along_a": 0.385, "polar_along_c": 0.088, "antipolar_along_c": 0.118}}, "gap_eV": {"r²SCAN+rVV10": 3.55, "HSE06": 4.67}}}, "with the layers changing roles": {"motion": "The spacer layers turn polar as the polar ones turn into spacers. Halfway is the Pbcn structure, or the tetragonal one where the antipolar shift vanishes.", "barrier_meV_per_formula_unit": {"r²SCAN+rVV10": 30.7, "PBEsol": 33.5}, "HSE06_along_the_band": {"about": "The r²SCAN+rVV10 top is image 9, where the start is 0. HSE06 was run on each inner image whose r²SCAN+rVV10 energy over the start is positive and exceeds 80% of HSE06's at that top, and its highest counts as its top. Its own path wasn't relaxed.", "energy_by_image_meV_per_formula_unit": {"1": -2.1, "2": -1.6, "3": -8.7, "4": -23.1, "5": -39.3, "6": -47.7, "7": -38.0, "8": -18.7, "9": 0.3, "10": 6.1, "11": 7.9, "the band's end": 12.8}}, "another_way": "In r²SCAN+rVV10 this band keeps an antipolar shift halfway, as the Pbcn structure does. A second band to the same state, begun by the tetragonal structure, has a barrier of 36.7 meV per formula unit.", "polarisation_uC_per_cm2": {"r²SCAN+rVV10": 43.8, "r²SCAN": 35.4, "PBEsol": 44.8, "LDA": 49.3}, "steepest_slope_as_a_field_there_and_back_MV_per_cm": {"r²SCAN+rVV10": [10.2, 7.0], "r²SCAN": [13.4, 10.7], "PBEsol": [10.8, 7.3], "LDA": [11.7, 9.9]}, "reversed_state's_energy_meV_per_formula_unit": {"r²SCAN+rVV10": 12.0, "r²SCAN": 9.7, "LDA": 12.7}, "antipolar_shift_near_halfway_A": {"r²SCAN+rVV10": 0.38, "r²SCAN": 0.39, "PBEsol": 0.38, "LDA": 0.36}, "r²SCAN+rVV10": {"anions'_mean_travel_against_the_cations_A": 0.46, "effective_charge_of_an_anion_over_that_travel_e": -1.94, "images": {"charge_switched_uC_per_cm2": [0.0, 9.5, 18.9, 27.3, 34.3, 39.7, 43.0, 46.2, 51.8, 59.7, 67.6, 77.8, 87.5], "energy_meV_per_formula_unit": [0.0, 6.7, 17.9, 22.4, 18.9, 11.5, 8.5, 12.8, 23.8, 30.8, 26.7, 16.9, 12.0], "largest_force_left_eV_per_A": 0.04}}, "top": {"r²SCAN+rVV10": {"a_b_c_A": [5.462, 4.944, 5.048], "volume_per_cation_site_A3": 34.08, "by_element": {"Ga": {"coordination": 5.4, "bond_A": 1.989, "bader_charge_e": 2.03}, "Hf": {"coordination": 5.8, "bond_A": 2.081, "bader_charge_e": 2.73}, "Nb": {"coordination": 5.4, "bond_A": 1.979, "bader_charge_e": 2.89}, "O": {"coordination": 2.8, "bond_A": 2.055, "bader_charge_e": -1.33}}, "mean_anion_shifts_from_fluorite_A": {"tetragonal_along_a": 0.49, "polar_along_c": -0.09, "antipolar_along_c": 0.304}}, "gap_eV": {"r²SCAN+rVV10": 3.71, "HSE06": 4.83}}}, "across the cation planes": {"motion": "The threefold oxygens go on through a plane of cations, by the Pbcm structure. That moves charge the opposite way to the other two routes.", "barrier_meV_per_formula_unit": {"r²SCAN+rVV10": 140.3, "PBEsol": 140.1, "LDA": 133.0, "HSE06": 173.6}, "polarisation_uC_per_cm2": {"r²SCAN+rVV10": 79.1, "PBEsol": 78.3, "LDA": 75.9}, "steepest_slope_as_a_field_there_and_back_MV_per_cm": {"r²SCAN+rVV10": [14.0, 14.5], "PBEsol": [14.2, 13.3], "LDA": [14.1, 13.3]}, "reversed_state's_energy_meV_per_formula_unit": {"r²SCAN+rVV10": 3.3, "PBEsol": 3.9, "LDA": 3.7}, "r²SCAN+rVV10": {"anions'_mean_travel_against_the_cations_A": 0.795, "effective_charge_of_an_anion_over_that_travel_e": -2.03, "images": {"charge_switched_uC_per_cm2": [0.0, 8.5, 20.2, 36.4, 55.0, 73.9, 100.5, 120.9, 137.4, 149.5, 158.1], "energy_meV_per_formula_unit": [0.0, 8.1, 36.9, 81.4, 124.2, 140.2, 116.8, 79.5, 39.0, 9.5, 3.3], "largest_force_left_eV_per_A": 0.04}}, "top": {"r²SCAN+rVV10": {"a_b_c_A": [5.199, 4.899, 4.971], "volume_per_cation_site_A3": 31.65, "by_element": {"Ga": {"coordination": 5.4, "bond_A": 2.008, "bader_charge_e": 2.02}, "Hf": {"coordination": 6.4, "bond_A": 2.117, "bader_charge_e": 2.72}, "Nb": {"coordination": 5.9, "bond_A": 2.01, "bader_charge_e": 2.85}, "O": {"coordination": 3.1, "bond_A": 2.076, "bader_charge_e": -1.32}}, "mean_anion_shifts_from_fluorite_A": {"tetragonal_along_a": 0.364, "polar_along_c": 0.599, "antipolar_along_c": 0.602}}, "gap_eV": {"r²SCAN+rVV10": 3.41, "HSE06": 4.49}}}}, "easiest_uniform_route": {"r²SCAN+rVV10": "by the tetragonal structure", "PBEsol": "by the tetragonal structure"}, "lowest_free_path_found": {"search": "PET-MAD relaxed 14 paths, towards 3 reversed states. The one that was kept, by its r²SCAN+rVV10 top, began as the route by the tetragonal structure, taken as a moving front. It has 1 high summit in PET-MAD, of which r²SCAN+rVV10 refined 1.", "barrier_meV_per_formula_unit": {"r²SCAN+rVV10": 12.8, "r²SCAN": 8.5, "PBEsol": 13.0, "LDA": 16.2, "HSE06": 4.0}, "PET-MAD": {"deepest_well_on_the_way_under_both_polar_states_meV_per_formula_unit": 6}, "r²SCAN+rVV10": {"barrier_eV_per_cell": 0.41, "barrier_over_the_lowest_uniform_one": 0.64, "rows_of_oxygen_at_the_top": {"under a fifth of the way": 3, "on their way": 5, "over four fifths of the way": 0}}, "top": {"r²SCAN+rVV10": {"a_b_c_A": [5.266, 4.998, 5.017], "volume_per_cation_site_A3": 33.01, "by_element": {"Ga": {"coordination": 4.3, "bond_A": 1.913, "bader_charge_e": 2.0}, "Hf": {"coordination": 6.1, "bond_A": 2.104, "bader_charge_e": 2.73}, "Nb": {"coordination": 5.8, "bond_A": 2.004, "bader_charge_e": 2.88}, "O": {"coordination": 2.9, "bond_A": 2.063, "bader_charge_e": -1.33}}, "mean_anion_shifts_from_fluorite_A": {"tetragonal_along_a": 0.387, "polar_along_c": 0.087, "antipolar_along_c": 0.128}}, "gap_eV": {"r²SCAN+rVV10": 3.69, "HSE06": 4.83}}}, "changes": {"from": "HfO2, stress-free", "the barrier to uniform reversal by the tetragonal structure, in meV per formula unit": {"r²SCAN+rVV10": -65.6, "PBEsol": -59.6, "HSE06": -67.8, "methods_agree_on_the_sign": "yes"}, "the barrier to uniform reversal with the layers changing roles, in meV per formula unit": {"methods_agree_on_the_sign": "yes"}, "the barrier to uniform reversal across the cation planes, in meV per formula unit": {"r²SCAN+rVV10": -27.4, "PBEsol": -30.4, "LDA": -33.2, "HSE06": -26.5, "methods_agree_on_the_sign": "yes among these, but there is no value in r²SCAN"}, "the barrier on the lowest free path found, in meV per formula unit": {"r²SCAN+rVV10": -48.1, "r²SCAN": -56.9, "PBEsol": -47.0, "LDA": -43.5, "methods_agree_on_the_sign": "yes", "note": "The two paths lead to different reversed states, by different routes, which the methods can rank differently."}, "the polarisation that reverses by the tetragonal structure, in μC/cm²": {"r²SCAN+rVV10": -14.2, "r²SCAN": -21.7, "PBEsol": -10.2, "LDA": -7.7, "methods_agree_on_the_sign": "yes"}, "the polarisation that reverses across the cation planes, in μC/cm²": {"r²SCAN+rVV10": 10.9, "PBEsol": 10.6, "LDA": 8.5, "methods_agree_on_the_sign": "yes among these, but there is no value in r²SCAN"}}, "r²SCAN+rVV10_structure_at_the_top_by_the_tetragonal_structure": {"cell_A": [[10.549, 0.0, 0.0], [0.0, 10.003, 0.0], [0.0, 0.0, 10.012]], "fractional_positions": {"Ga": "0.0033 0.9957 0.0125; 0.5007 0.2613 0.2660; 0.5120 0.4975 0.4976; 0.7577 0.7536 0.0136", "Hf": "0.0027 0.0046 0.5108; 0.9921 0.2355 0.2561; 0.9978 0.2387 0.7732; 0.0070 0.4950 0.0150; 0.0027 0.5049 0.5157; 0.9934 0.7508 0.2511; 0.9927 0.7611 0.7715; 0.2417 0.0112 0.2629; 0.2385 0.9945 0.7650; 0.2676 0.2396 0.0133; 0.2616 0.2427 0.5151; 0.2277 0.4936 0.7609; 0.2673 0.7483 0.0101; 0.2535 0.7480 0.5081; 0.5034 0.0024 0.0179; 0.5136 0.0177 0.4991; 0.5011 0.2572 0.7478; 0.4965 0.4989 0.0116; 0.4923 0.7499 0.2702; 0.7426 0.0000 0.2475; 0.7323 0.9945 0.7724; 0.7526 0.2472 0.0003; 0.7650 0.2503 0.5025; 0.7629 0.7518 0.5051", "Nb": "0.2344 0.5019 0.2655; 0.4892 0.7415 0.7474; 0.7462 0.5041 0.2484; 0.7369 0.5165 0.7578", "O": "0.1558 0.1532 0.1525; 0.1049 0.1375 0.3943; 0.1525 0.1323 0.6460; 0.0950 0.1092 0.8959; 0.0808 0.3984 0.1754; 0.1761 0.3986 0.4138; 0.0794 0.3845 0.6584; 0.1557 0.3687 0.9077; 0.1546 0.6344 0.1377; 0.0924 0.6305 0.3829; 0.1524 0.6241 0.6294; 0.0844 0.6140 0.8778; 0.0849 0.8988 0.1490; 0.1606 0.8888 0.4008; 0.0879 0.8856 0.6488; 0.1577 0.8572 0.8892; 0.4113 0.1478 0.1439; 0.3544 0.1112 0.3957; 0.4017 0.1144 0.6410; 0.3440 0.0901 0.9048; 0.3265 0.3989 0.1415; 0.4202 0.3671 0.4005; 0.3349 0.3562 0.6655; 0.4173 0.3436 0.9106; 0.4111 0.6402 0.1237; 0.3348 0.6290 0.3627; 0.4145 0.6194 0.6134; 0.3389 0.6041 0.8825; 0.3405 0.8850 0.1455; 0.4129 0.8604 0.4187; 0.3300 0.8420 0.6712; 0.4217 0.8424 0.9040; 0.6585 0.1135 0.1098; 0.6065 0.1467 0.3685; 0.6524 0.1315 0.6254; 0.5910 0.1240 0.8740; 0.5882 0.3816 0.1516; 0.6829 0.3970 0.3901; 0.5875 0.4023 0.6385; 0.6604 0.3868 0.8851; 0.6582 0.6261 0.1265; 0.5974 0.6304 0.3929; 0.6599 0.6536 0.6512; 0.5762 0.6148 0.8666; 0.5814 0.8919 0.1702; 0.6640 0.8969 0.4110; 0.5730 0.8888 0.6622; 0.6594 0.8758 0.9170; 0.9023 0.1117 0.1192; 0.8548 0.1137 0.3752; 0.9088 0.1448 0.6191; 0.8380 0.1362 0.8606; 0.8321 0.3582 0.1585; 0.9258 0.3537 0.4100; 0.8269 0.3900 0.6509; 0.9081 0.3652 0.9083; 0.9028 0.6043 0.1415; 0.8432 0.6107 0.3803; 0.9006 0.6335 0.6352; 0.8282 0.6298 0.8858; 0.8296 0.8433 0.1590; 0.9144 0.8567 0.4043; 0.8379 0.8808 0.6475; 0.9063 0.8830 0.9037"}}, "notes_on_the_results": {"doubts": ["On the route with the layers changing roles none of HSE06's inner points lies above the end, so it's given no barrier.", "In r²SCAN, the reversed state of the route across the cation planes relaxed to a structure nearer to the Pbcn phase. It ended 0.08 Å rms from the pure Pbcn phase, with 0 atoms over 0.7 Å from its sites, and 0% of the way to the monoclinic phase.", "On the free path HSE06 has only a point at the r²SCAN+rVV10 top, and is much lower there. Its own top may lie elsewhere on that path and be higher.", "The free path's top lies at -0.07 eV a cell in PET-MAD and 0.42 in r²SCAN+rVV10, where an atom has moved 0.46 Å from the path. So the search is a poor guide here, and it wasn't tested that this saddle still joins the two states."]}, "run_times": ["tighter r²SCAN+rVV10 relaxations of the phases in our DFT code, 14 runs (96 atoms): 61 to 679 s each on 8 vCPUs (AMD EPYC, Intel Xeon).", "one route's r²SCAN+rVV10 relaxations and elastic bands in our DFT code, with starts and steps from PET-MAD, 5 runs (96 atoms): 1,189 to 6,463 s each on 8 vCPUs (Intel Xeon).", "a search for paths with PET-MAD, and its r²SCAN+rVV10 saddles in our DFT code, 2 runs (96 atoms): 1,111 to 2,159 s each on 16 vCPUs (Intel Xeon).", "r²SCAN+rVV10 single points in our DFT code, with a search for lower electronic states and Bader charges (96 atoms): 2,823 s on 8 vCPUs (Intel Xeon).", "the phases, bands and saddle relaxed again in r²SCAN, in our DFT code, with steps from PET-MAD (96 atoms): 4,657 s on 8 vCPUs (Intel Xeon).", "tighter r²SCAN relaxations of the phases in our DFT code (96 atoms): 952 s on 8 vCPUs (Intel Xeon).", "r²SCAN single points in our DFT code, with a search for lower electronic states (96 atoms): 2,403 s on 8 vCPUs (Intel Xeon).", "the phases, bands and saddle relaxed again in PBEsol, in our DFT code, with steps from PET-MAD (96 atoms): 1,604 s on 8 vCPUs (Intel Xeon).", "tighter PBEsol relaxations of the phases in our DFT code (96 atoms): 635 s on 8 vCPUs (Intel Xeon).", "PBEsol single points in our DFT code, with a search for lower electronic states (96 atoms): 334 s on 8 vCPUs (Intel Xeon).", "the phases, bands and saddle relaxed again in LDA, in our DFT code, with steps from PET-MAD (96 atoms): 4,270 s on 8 vCPUs (Intel Xeon).", "tighter LDA relaxations of the phases in our DFT code (96 atoms): 493 s on 8 vCPUs (Intel Xeon).", "LDA single points in our DFT code, with a search for lower electronic states (96 atoms): 171 s on 8 vCPUs (Intel Xeon).", "HSE06 single points in our DFT code, with a search for lower electronic states (96 atoms): 2,229 s on 16 vCPUs (AMD EPYC).", "r²SCAN+rVV10 single points in our DFT code, with a search for lower electronic states and Berry phases (96 atoms): 2,490 s on 16 vCPUs (Intel Xeon).", "r²SCAN single points in our DFT code, with a search for lower electronic states and Berry phases (96 atoms): 1,453 s on 8 vCPUs (Intel Xeon).", "PBEsol single points in our DFT code, with a search for lower electronic states and Berry phases (96 atoms): 629 s on 8 vCPUs (Intel Xeon).", "LDA single points in our DFT code, with a search for lower electronic states and Berry phases (96 atoms): 1,262 s on 8 vCPUs (Intel Xeon).", "r²SCAN+rVV10 single points in our DFT code, with a search for lower electronic states, 3 runs (96 atoms): 172 to 232 s each on 16 vCPUs (AMD EPYC, Intel Xeon, Intel Xeon Platinum 8488C).", "HSE06 single points in our DFT code, with a search for lower electronic states, 3 runs (96 atoms): 19 to 101 s each on one H100."]}